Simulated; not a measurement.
{"formula": "Sr8AuAs5", "space_group": "I-4", "property": "refractive index and optical absorption", "method": {"name": "r²SCAN+rVV10 by independent particles, moved to HSE06's gap, without excitons, local fields, phonons or spin–orbit coupling", "program": "dft", "known_error": "In our tests on 54 crystals with direct gaps over 1.2 eV, it missed the refractive index measured below the gap by 3% on average, while Abbe numbers were about a quarter too high, and absorption near the edge was often only half the measured."}, "notes": ["If p, d or f levels of Au form a band edge, spin–orbit coupling mixes them, which can brighten a weak or forbidden transition, though not one that parity forbids.", "The onsets share the error of HSE06's gap. In our tests on 150 semiconductors to which it gave 1 to 4 eV, HSE06 missed the measured gap by 0.3 eV on average, and was up to about 1 eV too narrow in ionic ones.", "Coordinates of k are in the reciprocal axes of the conventional cell.", "The remaining notes are on the crystal's structure and ground state.", "The gap in r²SCAN+rVV10 is typically 20 to 30% too narrow, by our tests.", "With spin–orbit coupling a gap in r²SCAN+rVV10 is usually too narrow, so it needn't be nearer the real one than the gap without."], "caution": "Some of these results are doubtful; see the notes after them.", "values": {"refractive_index_at_long_wavelengths": 3.03, "electronic_permittivity": 9.19, "refractive_index_at_589_nm": 3.91, "refractive_index_at_589_nm_by_polarisation": {"across c": 3.89, "along c": 3.96}, "birefringence_at_long_wavelengths": 0.121, "birefringence_at_589_nm": 0.063, "abbe_number": null, "onset_of_direct_absorption_at_1_per_μm_eV": 1.63, "onset_above_band_gap_eV": 0.17, "onset_of_direct_absorption_at_10_per_μm_eV": 1.65, "direct_absorption_at_589_nm_per_μm": 26, "efficiency_of_an_ideal_solar_cell_0.5_μm_thick_by_direct_absorption_percent": 26.3}, "structure": {"cell": {"a": 9.461, "c": 9.386}, "sites": [["Sr", "8g", 0.0706, 0.1878, 0.3157], ["Sr", "8g", 0.0733, 0.3311, 0.9449], ["Au", "2a", 0, 0, 0], ["As", "2c", 0, 0.5, 0.25], ["As", "8g", 0.133, 0.2518, 0.6302]], "relaxed_in": "r²SCAN+rVV10", "starting_structure": "a calculated one from the Alexandria database"}, "ground_state": {"method": "r²SCAN+rVV10", "program": "dft", "energy_above_hull_meV_per_atom": 0, "magnetic_order": "none"}, "notes_on_the_results": {"notes": ["Every transition is moved up by 0.34 eV, which makes the least direct gap 1.63 eV, as in HSE06. The band gap in HSE06 is 1.46 eV, and without phonons nothing is absorbed between the two.", "The transition across r²SCAN+rVV10's least direct gap, at the zone-boundary point k = (0.5, 0, 0.5), is weak: its Kane energy 2|p|²/m is 0.32 eV, as a mean over polarisations (0.02 across c and 0.93 along c). The first transition at that point whose mean Kane energy is 1 eV or more lies 1.17 eV higher. But absorption is strong just above that gap, so the transition across the least direct gap doesn't describe the edge.", "Up to 9 eV, the mean ε₂, smoothed by 0.1 eV, has peaks of 9.9 at 2.3 eV, 12 at 3.2 eV and 8.2 at 5.7 eV.", "Light of 589 nm lies above the direct gap, so the index there is the real part of a complex one, which we haven't tested and which can change fast with the wavelength. The mean index doesn't rise from 656 nm to 486, where it is 3.80 and 3.10, so it has no Abbe number.", "Sunlight (AM1.5G) offers 30.3 mA/cm² above the band gap of 1.46 eV, of which a film 500 nm thick on a mirror, with no reflection at its front, absorbs 24.6 by direct transitions. With only the radiative loss of a perfect absorber with that gap, a film's efficiency would be 26.3%.", "Spin–orbit coupling, which is left out, narrows the least direct gap by 0.22 eV, and may move the onsets by as much."]}, "run_times": {"this_property": ["HSE06 single point with band energies (14 atoms, 32 k-points, bands at 3 k-points): 87 s on 16 vCPUs (Intel Xeon).", "r²SCAN+rVV10 single point with independent-particle optics (14 atoms, 45 k-points, 201 bands, k·p interpolation between the k-points): 78 s on 4 vCPUs (Intel Xeon).", "r²SCAN+rVV10 single point with independent-particle optics (14 atoms, 45 k-points, 1 k-point for the optics, 63 empty bands): 58 s on 4 vCPUs (Intel Xeon).", "Together these used 32 vCPU-minutes."]}}